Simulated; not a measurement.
{"formula": "CaMnGa3", "space_group": "I-4m2", "property": "altermagnetism and spin splitting", "method": {"name": "r²SCAN", "program": "dft", "known_error": "Its classing of a given order agreed with a second analysis for all 137 antiferromagnets in our tests, so it is as sure as the calculated order and structure."}, "notes": ["The remaining notes are on the crystal's structure and ground state.", "r²SCAN can give a metal moments that are too large, or that the real one lacks, and can choose the wrong order."], "structure": {"cell": {"a": 4.174, "c": 11.072}, "sites": [["Ca", "2a", 0, 0, 0], ["Mn", "2c", 0, 0.5, 0.25], ["Ga", "2d", 0, 0.5, 0.75], ["Ga", "4e", 0, 0, 0.3875]], "relaxed_in": "r²SCAN", "starting_structure": "a calculated one from the Alexandria database"}, "values": {"is_altermagnet": false, "largest_spin_moment_within_a_sphere_μB": 3.84}, "ground_state": {"method": "r²SCAN", "program": "dft", "energy_above_hull_meV_per_atom": 28, "magnetic_order": "antiferromagnetic"}, "notes_on_the_results": {"notes": ["In the calculated order, spins are parallel out to 5.90 Å, and opposed in all of the Mn–Mn pairs at 6.27 Å and in none at 8.35 Å. The real crystal's pattern can be another.", "It isn't an altermagnet, since a translation takes one spin's atoms to the other's, which makes the two spins' bands the same at every k-point. None of the orders that were searched is one."]}}